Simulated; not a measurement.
{"formula": "Li3SrMnN3", "space_group": "R-3", "property": "refractive index and optical absorption", "method": {"name": "r²SCAN by independent particles, moved to HSE06's gap, without excitons, local fields, phonons or spin–orbit coupling", "program": "dft", "known_error": "We have no test on magnets, and in our tests on 54 other crystals with direct gaps over 1.2 eV, it missed the refractive index measured below the gap by 3% on average."}, "notes": ["In a magnet one shift for all transitions is crude, and those within an ion's own shell, which colour many such crystals, are missing.", "The onsets share the error of HSE06's gap. In our tests on 44 magnetic insulators of 3d metals, HSE06 missed the measured gap, mostly an edge of absorption, by 0.7 eV on average, and was usually too wide.", "Coordinates of k are in the reciprocal axes of the conventional cell.", "The remaining notes are on the crystal's structure and ground state.", "r²SCAN can choose the wrong magnetic order, or give one to a crystal that really has none."], "caution": "The crystal's structure or ground state is in some doubt; see the notes after the results.", "structure": {"cell": {"a": 5.822, "c": 18.981}, "sites": [["Li", "18f", 0.0256, 0.3933, 0.3691], ["Sr", "6c", 0, 0, 0.1625], ["Mn", "6c", 0, 0, 0.4335], ["N", "18f", 0.0052, 0.2945, 0.5903]], "relaxed_in": "r²SCAN", "starting_structure": "a measured one from the Crystallography Open Database"}, "values": {"refractive_index_at_long_wavelengths": 2.37, "electronic_permittivity": 5.61, "refractive_index_at_589_nm": 2.55, "refractive_index_at_589_nm_by_polarisation": {"across c": 2.65, "along c": 2.34}, "birefringence_at_long_wavelengths": 0.25, "birefringence_at_589_nm": 0.314, "abbe_number": null, "onset_of_direct_absorption_at_1_per_μm_eV": 2.69, "onset_above_band_gap_eV": 0.02, "onset_of_direct_absorption_at_10_per_μm_eV": 2.74, "direct_absorption_at_589_nm_per_μm": 0, "efficiency_of_an_ideal_solar_cell_0.5_μm_thick_by_direct_absorption_percent": 8.7}, "ground_state": {"method": "r²SCAN", "program": "dft", "energy_above_hull_meV_per_atom": 0, "magnetic_order": "antiferromagnetic"}, "notes_on_the_results": {"notes": ["Every transition is moved up by 1.23 eV, which makes the least direct gap 2.67 eV, as in HSE06. That is also its band gap.", "The transition across r²SCAN's least direct gap, at the zone-boundary point k = (0.5, 0, 0.5), is weak: its Kane energy 2|p|²/m is 0.02 eV, as a mean over polarisations (0.02 across c and 0.00 along c). No transition at that point up to 3.0 eV higher has a mean Kane energy of 1 eV. But absorption is strong just above that gap, so the transition across the least direct gap doesn't describe the edge.", "The polarisations' onsets lie close together: their spread, from where one reaches 1 per μm to where all do, is 0.01 eV.", "Up to 10 eV, the mean ε₂, smoothed, has peaks of 2.7 at 2.9 eV, 8.6 at 4.9 eV and 6.3 at 7.6 eV.", "The mean index rises by 0.2516 from 656 to 486 nm, for an Abbe number of 6.2, which doesn't count, since the crystal absorbs at or near those wavelengths.", "Sunlight (AM1.5G) offers 4.3 mA/cm² above the band gap of 2.67 eV, of which a film 500 nm thick on a mirror, with no reflection at its front, absorbs 4.0. With only the radiative loss of a perfect absorber with that gap, a film's efficiency would be 8.7%.", "The remaining notes are on the crystal's structure and ground state.", "Without a U, the gap in r²SCAN of a compound with moments on an open d shell can be several times too narrow."]}, "run_times": {"this_property": ["HSE06 single point with band energies (16 atoms, 50 k-points, bands at 2 k-points, spin-polarised): 41 s on 16 vCPUs (AMD EPYC).", "r²SCAN single point with independent-particle optics, 2 runs (16 atoms, 245 k-points, spin-polarised): 36 s (1 k-point for the optics, 41 empty bands) and 2.6 min (63 empty bands) on 16 vCPUs (AMD EPYC).", "Together these used 62 vCPU-minutes."]}}